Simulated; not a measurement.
{"formula": "Mg3Ag4Ga2", "space_group": "C2/m", "property": "relaxed structure and formation energy", "method": {"name": "r²SCAN", "program": "dft", "known_error": "On alloys and other crystals with few anions or none in our tests, it missed measured formation enthalpies by 0.05 eV per atom and volumes by 1.5% on average. Its competing phases and elements may have used any of our builds. Put on one zero, their energies agreed within 0.13 meV per atom in nine of ten, but about one magnetic run in fifty ended in another state."}, "notes": ["A learned potential took the relaxation's first steps, and DFT finished it. No distortion of lower symmetry was looked for, except any that an order of spins or orbitals brings, so the crystal may be unstable against one.", "The hull is built from a list of measured and predicted phases of these elements, in the same method. Most of those were relaxed by a learned potential and then loosely by DFT, which in a few left the potential's cell as it was.", "In our tests the cohesive energies of 22 transition metals missed by 0.4 eV per atom on average, and a compound carries its elements' errors in proportion.", "The states at the Fermi level are averaged over about 0.1 eV.", "A label such as Mg1 counts that element's sites, in the structure's order.", "The formation energy is relative to hcp Mg, fcc Ag and α-Ga."], "values": {"formation_energy_eV_per_atom": -0.127, "energy_above_hull_meV_per_atom": 30, "cohesive_energy_eV_per_atom": 2.6, "band_gap_eV": 0.0, "states_at_fermi_level_per_eV_per_atom": 0.27, "unenhanced_sommerfeld_coefficient_mJ_per_K2_per_mol_of_atoms": 0.63, "density_g_per_cm3": 6.59, "volume_Å3_per_atom": 18.03, "magnetic_order": "none", "dimensions_of_bonding": 3, "is_polar": false, "nearest_neighbours_Å": {"Ag–Ga": 2.58, "Mg–Ag": 2.97}, "neighbours": {"Mg1": "8 Ag (4 at 2.98, 2 at 3.02 and 2 at 3.13 Å), 2 Mg at 2.99 Å and 4 Ga at 3.05 Å", "Mg2": "8 Ag at 2.97 to 3.09 Å, 2 Mg at 2.98 and 2.99 Å and 4 Ga (1 at 2.99, 2 at 3.05 and 1 at 3.06 Å)", "Ag1": "3 Ga (2 at 2.60 and 1 at 2.95 Å), 2 Ag at 2.75 and 3.01 Å and 6 Mg at 3.02 to 3.06 Å", "Ag2": "2 Ga at 2.58 and 3.00 Å, 3 Ag (2 at 2.73 and 1 at 3.01 Å) and 6 Mg at 2.97 to 3.13 Å", "Ga": "5 Ag (3 at 2.58 to 2.60 and 2 at 2.95 to 3.00 Å) and 6 Mg (1 at 2.99, 4 at 3.05 and 1 at 3.06 Å)"}, "shortest_distances_of_other_pairs_Å": {"Ga–Ga": 3.94}, "lowest_mixture_of_other_formulas": [{"formula": "MgAgGa", "space_group": "P-62m", "share_of_atoms": 0.667, "formation_energy_eV_per_atom": -0.156, "structure_is_by_analogy": true}, {"formula": "MgAg3", "space_group": "Cmcm", "share_of_atoms": 0.222, "formation_energy_eV_per_atom": -0.13, "structure_is_by_analogy": true}, {"formula": "MgAg", "space_group": "Pm-3m", "share_of_atoms": 0.111, "formation_energy_eV_per_atom": -0.211, "structure_is_from": "the Materials Project"}], "energy_above_that_mixture_meV_per_atom": 30}, "structure": {"cell": {"a": 9.954, "b": 4.543, "c": 8.521, "beta": 122.63}, "sites": [["Mg", "2a", 0, 0, 0], ["Mg", "4i", 0.3359, 0, 0.3298], ["Ag", "4i", 0.0588, 0, 0.3862], ["Ag", "4i", 0.2828, 0, 0.9376], ["Ga", "4i", 0.3876, 0, 0.7183]], "relaxed_in": "r²SCAN", "before_relaxation": {"source": "a calculated one from the Alexandria database", "space_group": "C2/m", "cell": {"a": 10.137, "b": 4.595, "c": 8.545, "beta": 122.95}, "sites": [["Mg", "2a", 0, 0, 0], ["Mg", "4i", 0.3361, 0, 0.3292], ["Ag", "4i", 0.057, 0, 0.3844], ["Ag", "4i", 0.2845, 0, 0.9389], ["Ga", "4i", 0.3879, 0, 0.7175]]}}, "notes_on_the_results": {"notes": ["Another structure of this formula, one from Alexandria in space group C2/m too, lies 3 meV per atom above the crystal, which counts as a tie, and has nearly the same volume.", "No lower state came from starting with parallel spins."]}, "run_times": {"relaxation_and_ground_state": ["The learned potential PET-MAD, first guess at the structure, which DFT may not use (9 atoms): 14 s on 4 vCPUs (AMD EPYC).", "r²SCAN single point, 2 runs (9 atoms): 17 s (60 k-points, spin-polarised) and 18 s (240 k-points, light settings) on 4 vCPUs (Intel Xeon).", "r²SCAN single point, 3 runs (9 atoms): from 11 s (240 k-points, spin-polarised, light settings) to 24 s (576 k-points) on 16 vCPUs (Intel Xeon), summing to 54 s.", "r²SCAN relaxation, 2 runs (9 atoms): 21 s (240 k-points, 5 steps) and 33 s (576 k-points, 4 steps) on 16 vCPUs (Intel Xeon).", "r²SCAN single point with band energies (9 atoms, 288 k-points, bands at 414 k-points): 14 s on 16 vCPUs (Intel Xeon).", "Together these used 36 vCPU-minutes."]}}